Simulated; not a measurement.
{"material": "amorphous SiO₂/largely crystalline HfO₂ with an oxide layer of 50% U and 50% Zr", "family": "dipole layers between amorphous silica and largely crystalline hafnia", "design": {"dopant": "U", "codopant": "Zr", "share": 50}, "added_cations_1e14_per_cm2": {"U": 3.63, "Zr": 3.63}, "method": "Learned potentials made this structure. NEP89 quenched the two films, and PET-MAD relaxed them, and then, with every mass set to 25 u, melted the middle of the stack at 5000 K, held it at 3200 K for 4.5 ps, cooled it to 1400 K in 9 ps and then to 100 K, and relaxed it. r²SCAN at 500 eV (PAW, Γ point, dipole correction) then relaxed it for up to 12 steps, towards 0.12 eV/Å. Atoms tagged 0 stayed where the potentials put them, and those tagged 2 moved as one body. The undoped stacks' and crystalline oxides' values were calculated beforehand in the DFT code, with the same PAW files. A threshold shift is the vacuum step of a blank, which is the same stack with a layer of HfO₂, less this stack's.", "check_against_measurements": "This method missed its check: for six elements, differences between mean shifts were 0.32 V off, where 0.25 was allowed and predicting no change gives 0.44. That supports a large change's direction, and not its size. The other quantities are unchecked. No measured shift was compared for U. No measured shift was compared for Zr.", "limits": "There is no silicon channel, gate metal or fixed charge, and the layer was put at the interface by hand. The potentials have no explicit long-range electrostatics. PET-MAD's energies favour large dipoles more than r²SCAN's do, so it probably exaggerates differences between layers. The slab's free faces can set its gap. The melt's height is fixed by an assumed volume for each oxide, which the added thickness mostly repeats.", "note": "This is one small glass. Its step scatters from glass to glass by 0.6 to 1.2 V, depending on the layer, so only the mean of many is a prediction. A state's shares are as the DFT code divides it among the atoms, and another division would give other shares.", "zero_of_the_shifts": "The blank only adds HfO₂ to HfO₂, which should shift nothing, yet its vacuum step lies 0.26 ± 0.05 V from that of the stack with no layer, for an unknown cause. So the zero of these shifts is unsure by about that much, and those from the blank were mostly more negative than the measured ones. This layer's mean shift is negative from the blank and positive from the stack with no layer, so the calculation doesn't show which way it moves a threshold.", "threshold_shift_of_all_cells_V": {"mean": -0.184, "standard_error": 0.067, "cells": 123, "mean_from_the_stack_with_no_layer": 0.084}, "r2SCAN": {"vacuum_step_hafnia_less_silica_eV": -1.38, "slab_gap_eV": 1.459, "highest_filled_state_shares": {"O": 0.95, "Si": 0.0, "Hf": 0.04, "U": 0.01, "Zr": 0.01}, "lowest_empty_state_shares": {"O": 0.11, "Si": 0.0, "Hf": 0.0, "U": 0.89, "Zr": 0.0}, "threshold_shift_V": -0.397, "largest_force_left_eV_per_angstrom": 0.071, "dopants": {"U": {"effective_coordination_number": 4.68, "oxygen_bond_angstrom": 2.027, "share_of_its_oxygens_on_Si": 0.45, "share_of_its_oxygens_on_Hf": 0.35}, "Zr": {"effective_coordination_number": 5.62, "oxygen_bond_angstrom": 2.102, "share_of_its_oxygens_on_Si": 0.21, "share_of_its_oxygens_on_Hf": 0.74}}, "Si_O_Si_bridges": 40, "oxygens_on_one_Si": 16, "O_O_bonds": 0}, "structure_from_the_learned_potentials": {"cell_angstrom": [10.5, 10.5, 31.0], "elements": "O O Si O Si Si Si O O O O Si O O O O O O O Si O Si O Si O Si Si O O Si O Si O O O O O Si O O Si O Si Si O O Si O O O O Si Si O O O Si O Si O O O O O O O O Si O Si Si O O O O O Hf O O Hf Hf Hf O O Hf O O O O O Hf O O Hf Hf Hf Hf O O O O O Hf O Hf O O O Hf O O O O O O O Hf Hf Hf Hf Hf O Hf Hf O O O O O O Hf O O Hf O O O Hf O O Hf O O O O O O U Zr U O O U O O U O Zr O O O Zr O O O O Zr O O O O O", "tags": "1010111001001001011010101001001001000011101110100000010011100111011000101121211111112112222112121211112112212112222211111121211111112111122111111111111111111111111111111111", "positions_angstrom": [[3.251, 1.239, 10.283], [4.858, 1.587, 7.959], [5.1, 7.044, 9.815], [4.294, 5.002, 7.037], [3.678, 7.89, 18.579], [5.963, 3.474, 11.882], [1.15, 9.192, 13.942], [9.667, 4.363, 6.441], [8.791, 8.791, 8.585], [5.397, 2.198, 11.09], [9.619, 6.216, 8.105], [8.195, 3.984, 7.062], [4.59, 6.59, 11.294], [8.882, 0.385, 5.49], [7.023, 5.058, 6.706], [0.978, 3.396, 12.419], [2.601, 3.229, 6.226], [1.955, 8.19, 14.932], [8.235, 2.315, 10.874], [2.325, 1.642, 6.326], [5.237, 7.899, 19.016], [7.65, 1.052, 6.336], [5.285, 6.195, 14.114], [9.894, 7.629, 8.841], [8.969, 0.714, 12.759], [5.708, 5.776, 7.294], [1.197, 8.036, 6.565], [0.141, 6.045, 12.563], [0.794, 8.129, 8.163], [0.125, 5.529, 7.011], [5.952, 8.38, 10.135], [8.999, 10.402, 8.59], [2.305, 1.253, 7.929], [7.113, 0.271, 14.473], [0.942, 1.291, 5.584], [7.701, 0.554, 7.888], [5.988, 5.991, 8.882], [3.509, 1.893, 8.836], [7.161, 10.46, 10.969], [9.142, 8.428, 12.142], [4.402, 5.855, 12.739], [0.524, 9.231, 5.713], [6.068, 9.373, 11.395], [4.193, 1.217, 11.592], [2.823, 9.301, 18.89], [8.339, 3.732, 8.659], [10.294, 4.49, 12.245], [3.242, 3.494, 8.846], [4.696, 9.592, 7.402], [5.389, 7.23, 6.632], [7.774, 2.646, 6.283], [4.857, 0.524, 6.701], [4.173, 8.086, 7.31], [9.662, 4.509, 10.738], [3.883, 7.493, 8.804], [3.593, 0.827, 5.717], [8.306, 3.791, 10.26], [6.517, 8.605, 12.742], [10.476, 7.528, 11.898], [1.544, 5.079, 7.671], [6.196, 0.616, 5.802], [1.691, 0.183, 13.936], [7.014, 6.004, 17.234], [10.378, 7.312, 10.322], [0.556, 6.672, 5.944], [9.514, 0.298, 10.067], [10.06, 1.969, 14.872], [10.387, 0.167, 6.07], [2.803, 8.039, 6.449], [2.924, 4.26, 7.441], [8.514, 0.785, 11.224], [10.269, 0.291, 7.68], [2.626, 0.988, 20.749], [8.421, 1.012, 22.719], [6.035, 4.538, 23.686], [8.346, 6.897, 14.011], [1.76, 6.284, 24.663], [4.942, 6.301, 22.313], [4.724, 10.195, 11.8], [1.898, 6.263, 20.772], [6.217, 1.534, 17.681], [6.67, 6.456, 19.245], [4.926, 9.807, 22.26], [8.493, 8.062, 22.754], [9.445, 1.036, 24.441], [0.753, 0.56, 18.769], [10.084, 9.999, 20.814], [6.034, 1.038, 23.693], [8.231, 2.786, 24.788], [3.09, 8.036, 24.624], [6.923, 6.29, 23.068], [3.131, 4.403, 20.824], [1.455, 1.822, 16.627], [1.76, 9.782, 24.666], [4.041, 8.054, 22.818], [6.924, 2.787, 23.068], [1.666, 2.853, 20.788], [8.229, 6.28, 24.783], [7.522, 9.755, 21.132], [2.198, 3.089, 18.778], [9.217, 10.196, 16.892], [10.278, 2.263, 21.052], [9.447, 4.536, 24.428], [2.266, 3.709, 14.981], [9.096, 3.964, 20.654], [3.086, 1.034, 24.614], [0.009, 2.778, 23.725], [7.26, 8.252, 15.77], [6.924, 9.788, 23.071], [8.49, 4.542, 22.608], [2.472, 6.164, 22.773], [8.229, 9.782, 24.794], [0.008, 6.284, 23.727], [0.008, 9.782, 23.736], [6.033, 8.038, 23.695], [0.72, 4.531, 25.501], [4.047, 4.522, 22.772], [3.972, 1.025, 22.769], [4.279, 3.942, 18.809], [8.609, 0.971, 20.573], [6.984, 6.227, 15.218], [8.398, 5.112, 19.202], [9.446, 8.036, 24.437], [8.954, 8.25, 20.786], [3.088, 4.538, 24.613], [2.917, 8.082, 21.129], [0.41, 7.642, 20.621], [7.427, 0.43, 18.863], [3.755, 7.642, 16.937], [4.943, 2.75, 22.229], [7.635, 9.295, 17.498], [2.379, 9.889, 22.747], [0.72, 1.036, 25.51], [1.642, 3.898, 16.863], [1.354, 5.902, 16.305], [7.493, 2.678, 21.098], [5.417, 5.126, 19.844], [1.759, 2.783, 24.661], [0.719, 8.03, 25.508], [4.423, 1.817, 18.62], [1.636, 9.648, 20.691], [7.742, 4.368, 15.379], [2.93, 6.075, 13.381], [2.456, 2.773, 22.75], [8.988, 2.494, 18.962], [3.278, 0.032, 16.375], [5.871, 10.163, 16.95], [8.21, 8.957, 13.888], [10.014, 1.486, 17.35], [2.984, 6.513, 15.446], [3.61, 4.712, 17.098], [2.823, 6.574, 19.046], [4.804, 0.108, 15.039], [6.623, 2.836, 13.253], [4.518, 8.909, 14.504], [8.276, 2.349, 14.264], [10.143, 3.734, 17.062], [2.631, 0.846, 18.076], [1.169, 8.472, 12.47], [7.468, 6.665, 21.11], [0.515, 4.711, 20.692], [1.728, 2.226, 13.846], [9.114, 3.906, 13.203], [10.112, 9.177, 14.524], [8.184, 8.03, 18.93], [3.57, 1.699, 12.995], [8.114, 4.102, 17.415], [5.188, 1.826, 15.722], [7.955, 2.084, 16.555], [4.701, 4.318, 12.388], [6.951, 4.397, 10.977], [6.198, 3.52, 17.985]]}, "structure_after_r2SCAN": {"cell_angstrom": [10.5, 10.5, 31.0], "elements": "O O Si O Si Si Si O O O O Si O O O O O O O Si O Si O Si O Si Si O O Si O Si O O O O O Si O O Si O Si Si O O Si O O O O Si Si O O O Si O Si O O O O O O O O Si O Si Si O O O O O Hf O O Hf Hf Hf O O Hf O O O O O Hf O O Hf Hf Hf Hf O O O O O Hf O Hf O O O Hf O O O O O O O Hf Hf Hf Hf Hf O Hf Hf O O O O O O Hf O O Hf O O O Hf O O Hf O O O O O O U Zr U O O U O O U O Zr O O O Zr O O O O Zr O O O O O", "tags": "1010111001001001011010101001001001000011101110100000010011100111011000101121211111112112222112121211112112212112222211111121211111112111122111111111111111111111111111111111", "positions_angstrom": [[3.25, 1.249, 10.288], [4.858, 1.587, 7.959], [5.108, 7.054, 9.809], [4.294, 5.002, 7.037], [3.606, 7.956, 18.636], [5.985, 3.478, 11.923], [1.123, 9.186, 13.95], [9.667, 4.363, 6.441], [8.791, 8.791, 8.585], [5.391, 2.211, 11.14], [9.619, 6.216, 8.105], [8.195, 3.984, 7.062], [4.614, 6.589, 11.299], [8.882, 0.385, 5.49], [7.023, 5.058, 6.706], [1.002, 3.446, 12.43], [2.601, 3.229, 6.226], [1.989, 8.212, 14.934], [8.201, 2.304, 10.845], [2.325, 1.642, 6.326], [5.168, 7.959, 19.048], [7.65, 1.052, 6.336], [5.278, 6.24, 14.172], [9.894, 7.629, 8.841], [9.063, 0.811, 12.794], [5.708, 5.776, 7.294], [1.197, 8.036, 6.565], [0.107, 6.064, 12.578], [0.794, 8.129, 8.163], [0.125, 5.529, 7.011], [5.955, 8.397, 10.139], [8.999, 10.402, 8.59], [2.305, 1.253, 7.929], [7.136, 0.274, 14.444], [0.942, 1.291, 5.584], [7.701, 0.554, 7.888], [5.988, 5.991, 8.882], [3.509, 1.893, 8.836], [7.195, 10.442, 11.139], [9.144, 8.459, 12.114], [4.441, 5.891, 12.76], [0.524, 9.231, 5.713], [6.053, 9.365, 11.423], [4.181, 1.22, 11.601], [2.762, 9.367, 18.936], [8.339, 3.732, 8.659], [10.29, 4.506, 12.247], [3.242, 3.494, 8.846], [4.696, 9.592, 7.402], [5.389, 7.23, 6.632], [7.774, 2.646, 6.283], [4.857, 0.524, 6.701], [4.173, 8.086, 7.31], [9.652, 4.494, 10.749], [3.883, 7.493, 8.804], [3.593, 0.827, 5.717], [8.294, 3.785, 10.258], [6.449, 8.541, 12.757], [10.479, 7.537, 11.889], [1.544, 5.079, 7.671], [6.196, 0.616, 5.802], [1.598, 0.2, 13.972], [7.019, 6.066, 17.286], [10.39, 7.303, 10.32], [0.556, 6.672, 5.944], [9.493, 0.287, 10.08], [10.096, 2.06, 14.947], [10.387, 0.167, 6.07], [2.803, 8.039, 6.449], [2.924, 4.26, 7.441], [8.543, 0.807, 11.269], [10.269, 0.291, 7.68], [2.6, 1.068, 20.768], [8.377, 1.098, 22.793], [5.987, 4.624, 23.758], [8.246, 6.878, 13.92], [1.712, 6.37, 24.735], [4.908, 6.38, 22.372], [4.709, 10.196, 11.795], [1.866, 6.344, 20.848], [6.24, 1.582, 17.773], [6.652, 6.573, 19.298], [4.884, 9.89, 22.336], [8.438, 8.143, 22.827], [9.398, 1.121, 24.513], [0.728, 0.69, 18.872], [10.061, 10.081, 20.9], [5.986, 1.123, 23.765], [8.184, 2.871, 24.859], [3.042, 8.122, 24.696], [6.875, 6.376, 23.14], [3.119, 4.486, 20.877], [1.471, 1.881, 16.718], [1.713, 9.867, 24.738], [4.003, 8.13, 22.894], [6.876, 2.872, 23.14], [1.646, 2.941, 20.86], [8.182, 6.366, 24.855], [7.493, 9.851, 21.199], [2.219, 3.171, 18.827], [9.346, 10.26, 16.901], [10.246, 2.364, 21.118], [9.399, 4.622, 24.5], [2.278, 3.71, 15.007], [9.068, 4.065, 20.741], [3.038, 1.119, 24.686], [-0.039, 2.864, 23.796], [7.418, 8.262, 15.79], [6.876, 9.873, 23.143], [8.44, 4.644, 22.674], [2.44, 6.252, 22.844], [8.181, 9.867, 24.866], [-0.04, 6.369, 23.799], [-0.04, 9.867, 23.808], [5.985, 8.123, 23.767], [0.673, 4.617, 25.573], [4.006, 4.609, 22.853], [3.943, 1.11, 22.855], [4.284, 4.018, 18.854], [8.609, 1.064, 20.66], [6.992, 6.243, 15.272], [8.382, 5.21, 19.27], [9.398, 8.122, 24.508], [8.92, 8.339, 20.872], [3.04, 4.623, 24.685], [2.908, 8.157, 21.177], [0.38, 7.728, 20.732], [7.531, 0.477, 18.876], [3.692, 7.693, 16.975], [4.905, 2.834, 22.3], [7.772, 9.375, 17.519], [2.34, 9.98, 22.81], [0.672, 1.122, 25.582], [1.657, 3.935, 16.896], [1.382, 5.943, 16.219], [7.47, 2.761, 21.169], [5.406, 5.218, 19.85], [1.711, 2.868, 24.733], [0.671, 8.116, 25.58], [4.453, 1.873, 18.694], [1.605, 9.717, 20.79], [7.788, 4.419, 15.427], [2.964, 6.144, 13.397], [2.41, 2.85, 22.811], [8.95, 2.62, 19.015], [3.385, 0.176, 16.482], [6.011, 10.225, 16.934], [8.177, 8.94, 13.855], [10.029, 1.565, 17.438], [3.029, 6.561, 15.454], [3.601, 4.799, 17.129], [2.738, 6.648, 19.085], [4.871, 0.218, 15.107], [6.66, 2.84, 13.282], [4.572, 9.002, 14.638], [8.296, 2.391, 14.365], [10.172, 3.829, 17.127], [2.631, 0.924, 18.202], [1.167, 8.478, 12.473], [7.418, 6.764, 21.167], [0.493, 4.789, 20.777], [1.712, 2.246, 13.848], [9.128, 3.888, 13.22], [10.089, 9.072, 14.526], [8.194, 8.113, 18.988], [3.542, 1.691, 13.007], [8.133, 4.181, 17.513], [5.313, 1.93, 15.784], [8.001, 2.131, 16.585], [4.748, 4.347, 12.466], [6.956, 4.403, 11.001], [6.214, 3.57, 18.024]]}, "run_times": ["melt and quench of 2 cells with the learned potential PET-MAD, 64 runs (172 atoms): 4,223 to 6,069 s each on 4 vCPUs (AMD EPYC).", "r²SCAN relaxation, 127 runs (172 atoms): 439 to 5,403 s each on 16 vCPUs (AMD EPYC, Intel Xeon).", "HSE06 single point, 4 runs (172 atoms): 706 to 1,193 s each on 16 vCPUs (AMD EPYC, Intel Xeon)."]}